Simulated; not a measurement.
{"formula": "NbH", "space_group": "Cccm", "property": "optical response and colour of a metal", "method": {"name": "r²SCAN", "program": "dft", "known_error": "In our tests on 21 metals, its reflectance near 633 nm missed the measured one by 4 percentage points in the median, but by 19 to 28 in copper, TiN and AuAl₂, and in an earlier test by 38 in VN."}, "notes": ["The spectrum is that of independent particles, without local fields or spin–orbit coupling. The free electrons' damping isn't calculated, but taken as 0.1 eV. The transitions between bands are smeared by 0.1 eV, and their lifetimes, which would smooth peaks and dips, are left out.", "A reflectance is a flat surface's at normal incidence, and the colour is that of its mirror reflection in daylight. They and ε are means over polarisations. The film is free-standing and has that mean ε, and the sunlight is AM1.5G. The sphere is far smaller than the wavelength, and a value for a range is a mean over photon energy.", "The lowest plasmon is taken as the first energy at which ε₁ rises through zero with an ε₂ under 2, or under 5 if that zero is sharp. The strongest peak of energy loss can lie far higher. Over 8 eV ε₁ often grazes zero, so the plasmon can be many eV wide, and another zero could have counted. Its energy hasn't been tested against measurement."], "values": {"unscreened_plasma_energy_of_free_electrons_eV": 5.74, "least_unscreened_plasma_energy_over_polarisations_eV": 5.48, "polarisation_of_plasmon_and_onset": "none, as they are those of the mean ε", "lowest_plasmon_eV": 21.33, "interband_onset_eV": null, "reflectance_percent": {"450 nm": 50, "550 nm": 53, "633 nm": 55, "650 nm": 56}, "permittivity_at_633_nm": {"ε1": -0.44, "ε2": 22}, "interband_ε2": {"0.5 eV": 30, "0.75 eV": 31, "1 eV": 31, "1.25 eV": 28, "1.5 eV": 24, "2 eV": 21, "3 eV": 16, "5 eV": 9.9}, "plasmonic_quality_−ε1/ε2_at_633_nm": 0.02, "colour_CIELAB": {"L*": 78, "a*": 0, "b*": 3, "C*": 3}, "sunlight_absorbed_by_an_opaque_piece_percent": 41, "daylight_through_a_10_nm_film_percent": 22, "width_of_hyperbolic_range_eV": 0.0, "absorption_of_a_small_sphere_in_water_um2_per_um3": {"400 to 700 nm": 14, "700 to 1350 nm": 5.2}, "mean_interband_ε2_from_800_to_2500_nm": 29}, "structure": {"cell": {"a": 3.506, "b": 4.828, "c": 4.906}, "sites": [["Nb", "4e", 0.25, 0.25, 0], ["H", "4a", 0, 0, 0.25]], "relaxed_in": "r²SCAN", "starting_structure": "a calculated one from the Materials Cloud three-dimensional crystals database, as copied in the data set Massive Atomic Diversity"}, "ground_state": {"method": "r²SCAN", "program": "dft", "energy_above_hull_meV_per_atom": 0, "magnetic_order": "none"}, "notes_on_the_results": {"notes": ["The free electrons' plasma energy is 5.74 eV (5.5 along a, 6.0 along b and 5.8 along c). The mean ε₁ first rises through zero at 2.10 eV, but with an ε₂ of 21 that is too damped to count as a plasmon. The lowest zero that is sharp, or has little loss, is the plasmon at 21.33 eV. By axis, the lowest plasmons are: none under 8 eV (a zero at 1.59 eV is too damped) along a, none under 8 eV (a zero at 2.68 eV is too damped) along b and 6.63 eV (a zero at 2.07 eV is too damped) along c.", "Up to 8 eV, the mean ε₂ of the transitions between bands has a local peak of 20 at 4.1 eV. It is already over 1 at 0.3 eV, the lowest energy that is looked at, so no onset is given. A clear window, in which it stays under 1 just above the plasmon, is looked for only where the plasmon lies under 5 eV.", "At 633 nm, by axis, ε is 0.72 + 22i along a, −1.5 + 23i along b and −0.59 + 21i along c. Depending on the polarisation, it reflects 54% along a, 57% along b and 55% along c, a contrast of 3 points.", "The absorption of a small sphere of it in water has no strong, clear peak between 0.5 and 5 eV, but rises to 53 μm² per μm³ by 5 eV. The sphere's plasmon needs ε₁ near −3.5 and a small ε₂.", "From 6.63 eV to 7.93 eV, ε₁ is negative for one polarisation and positive for another, and that is the widest of several such stretches. But to count as hyperbolic it has to be larger in size than ε₂ in both, and no such range is 0.05 eV wide. Within that stretch it comes nearest at 6.99 eV, where ε is −1.1 + 2.7i along a, 0.15 + 3.5i along b and 1.3 + 3.3i along c."]}, "run_times": {"this_property": ["r²SCAN single point with independent-particle optics (4 atoms, 1,440 k-points, 25 empty bands): 4.9 min on 4 vCPUs (AMD EPYC)."]}}